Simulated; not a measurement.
{"formula": "WSi2", "space_group": "I4/mmm", "property": "the elastic constants, and the bulk, shear and Young's moduli", "method": {"name": "small strains, starting from the crystal as relaxed in optB88-vdW", "program": "VASP 6.6.1", "run_in": "optB88-vdW", "as_run": ["VASP strained the relaxed crystal, in optB88-vdW."], "in_general": "The cell is strained slightly along each independent direction, its atoms are relaxed, and the elastic constants are read from the stresses, in the ground state's own method and magnetic order. The moduli are Hill's means for a dense polycrystal at 0 K. They say how a perfect crystal gives at first, and nothing of when it yields or breaks. Our DFT code, VASP or ABINIT gives the forces and stresses, and our own scripts fit the constants to them. Outside our DFT code they also relax the atoms, and they correct VASP's stress for its cutoff."}, "notes": ["VASP strained the relaxed crystal, in optB88-vdW."], "values": {"bulk_modulus_in_GPa": 208, "shear_modulus_in_GPa": 181, "Young's_modulus_in_GPa": 420}, "structure": {"cell": {"a": 3.243, "c": 7.882}, "sites": [["W", "2a", 0, 0, 0], ["Si", "4e", 0, 0, 0.3353]], "relaxed_in": "optB88-vdW", "starting_structure": "a measured one from the Crystallography Open Database"}, "notes_on_the_results": {"notes": ["Elastic constants in GPa (atoms relaxed under strains of about 2%, x along a and y in the plane of a and b): C₁₁ = 406, C₁₂ = 107, C₁₃ = 87.4, C₃₃ = 502, C₄₄ = 187, C₆₆ = 189.", "A polycrystal, by Hill's mean: bulk modulus 208 GPa, shear modulus 181 GPa, Young's modulus 420 GPa, Poisson's ratio 0.16."]}, "run_times": {"this_calculation": ["The learned potential PET-OMat, finite-difference Hessian to precondition DFT's relaxation, 4 runs (3 atoms): 11 to 12 s each on 4 vCPUs (AMD EPYC), summing to 47 s.", "VASP, optB88-vdW relaxation in a fixed cell for the elastic constants, 4 runs (3 atoms, 23×23×23 k-mesh, 2 steps): 2.9 to 9.2 min each on 16 vCPUs, summing to 24 min.", "Together these used 6.5 vCPU-hours."]}}